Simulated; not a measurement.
{"formula": "Sc4Pt2Al", "space_group": "R-3m", "property": "electric field gradients and quadrupole couplings", "method": {"name": "r²SCAN", "program": "dft", "known_error": "These runs use's own PAW data, which differ from the ground state's."}, "notes": ["The gradients are for atoms at rest. Vzz is the tensor's principal value of largest size. A coupling is the size of eQVzz/h, for the isotope's tabulated quadrupole moment Q (Stone, IAEA, INDC(NDS)-0833, 2021). A site's number counts its element's sites in the structure's order.", "Spin–orbit coupling is left out, which can move the gradients at and beside Pt. In our tests it moved some heavy elements' by next to nothing, and Bi's in Bi₂Se₃ by over half.", "We haven't compared a gradient at Pt with measurement, so the known error doesn't cover it."], "caution": "Some of these results are doubtful; see the notes after them.", "values": {"sites": {"Sc1": {"Vzz_1e21_V_per_m2": -3.46, "asymmetry": 0.0, "isotope": "45Sc", "quadrupole_coupling_size_MHz": 18.4, "highest_NQR_line_MHz": 3.95}, "Sc2": {"Vzz_1e21_V_per_m2": 2.72, "asymmetry": 0.0, "isotope": "45Sc", "quadrupole_coupling_size_MHz": 14.5, "highest_NQR_line_MHz": 3.1}, "Pt": {"Vzz_1e21_V_per_m2": -1.42, "asymmetry": 0.0, "Vzz_axis": "along c (towards a neighbouring Sc)"}, "Al": {"Vzz_1e21_V_per_m2": -0.56, "asymmetry": 0.0, "isotope": "27Al", "quadrupole_coupling_size_MHz": 1.99, "highest_NQR_line_MHz": 0.598}}}, "structure": {"cell": {"a": 4.63, "c": 22.456}, "sites": [["Sc", "6c", 0, 0, 0.1296], ["Sc", "6c", 0, 0, 0.3828], ["Pt", "6c", 0, 0, 0.2531], ["Al", "3a", 0, 0, 0]], "relaxed_in": "r²SCAN", "starting_structure": "a calculated one from the Alexandria database"}, "ground_state": {"method": "r²SCAN", "program": "dft", "energy_above_hull_meV_per_atom": 63, "magnetic_order": "none"}, "notes_on_the_results": {"notes": ["By Löwdin's projections in the DFT code, Pt's d orbitals hold 8.94 electrons, and dxy + dx²−y² − (dxz + dyz)/2 − dz² is 0.00, with z along the axis of Vzz. These counts move charge from anions to cations, so they compare only between sites with like neighbours, and to about 0.03 electron. A positive imbalance makes Vzz more positive, but uneven p orbitals, which aren't counted, often outweigh it.", "The gradient at Pt is what is left of large parts that cancel.", "At Sc1, Sc2 and Al, a coarser mesh of k-points may change the gradient by up to a quarter, or by 0.04 × 10²¹ V/m² where it is small."]}, "run_times": {"this_property": ["r²SCAN single point with electric field gradients (7 atoms, 2,916 k-points): 35 s on 4 vCPUs (Intel Xeon).", "r²SCAN single point with electric field gradients on a coarser k-mesh as a check (7 atoms, 1,372 k-points): 42 s on 4 vCPUs (Intel Xeon).", "r²SCAN single point (7 atoms, 864 k-points): 20 s on 4 vCPUs (AMD EPYC).", "Together these used 6.5 vCPU-minutes."]}}